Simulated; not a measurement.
{"formula": "VRuBi", "space_group": "P4/nmm", "property": "electric field gradients and quadrupole couplings", "method": {"name": "r²SCAN+rVV10", "program": "dft", "known_error": "In our tests on 74 crystals, 83 quadrupole couplings of various elements lay typically 10% from the measured ones, and within 25% four times in five, though small ones can be far off."}, "notes": ["The gradients are for atoms at rest. Vzz is the tensor's principal value of largest size. A coupling is the size of eQVzz/h, for the isotope's tabulated quadrupole moment Q (Stone, IAEA, INDC(NDS)-0833, 2021, and for Bi arXiv:2503.19488). The gradients are calculated with harder PAW data than usual, which can change the gradients at elements other than Bi by about a tenth.", "Spin–orbit coupling is left out, which can move the gradients at and beside Bi. In our tests it moved some heavy elements' by next to nothing, and Bi's in Bi₂Se₃ by over half."], "caution": "Some of these results are doubtful; see the notes after them.", "structure": {"origin_choice": 2, "cell": {"a": 3.08, "c": 11.66}, "sites": [["V", "2c", 0.25, 0.25, 0.0641], ["Ru", "2c", 0.25, 0.25, 0.8191], ["Bi", "2c", 0.25, 0.25, 0.3488]], "relaxed_in": "r²SCAN+rVV10", "starting_structure": "a calculated one from the Alexandria database"}, "values": {"sites": {"V": {"Vzz_1e21_V_per_m2": 0.27, "asymmetry": 0.0, "isotope": "51V", "quadrupole_coupling_size_MHz": 0.333, "highest_NQR_line_MHz": 0.071}, "Ru": {"Vzz_1e21_V_per_m2": -5.82, "asymmetry": 0.0, "isotope": "101Ru", "quadrupole_coupling_size_MHz": 64.8, "highest_NQR_line_MHz": 19.4}, "Bi": {"Vzz_1e21_V_per_m2": -32.7, "asymmetry": 0.0, "Vzz_axis": "along c", "isotope": "209Bi", "quadrupole_coupling_size_MHz": 333, "highest_NQR_line_MHz": 55.5}}}, "ground_state": {"method": "r²SCAN+rVV10", "program": "dft", "energy_above_hull_meV_per_atom": 115, "magnetic_order": "none"}, "notes_on_the_results": {"notes": ["By Löwdin's projections, Bi's p orbital along the axis of Vzz holds 1.21 electrons, and the two across it 0.98 each on average. These counts move charge from anions to cations, so they compare only between sites with like neighbours, and to about 0.03 electron. In our tests such counts followed large changes of a gradient, but not always those of about 10%.", "At V and Ru, a coarser mesh of k-points may change the gradient by up to a quarter, or by 0.04 × 10²¹ V/m² where it is small."]}, "run_times": {"this_property": ["r²SCAN+rVV10 single point with electric field gradients (6 atoms, 3,380 k-points, 800 eV cutoff): 21 s on 16 vCPUs (AMD EPYC).", "r²SCAN+rVV10 single point with electric field gradients (6 atoms, 1,734 k-points, 800 eV cutoff): 42 s on 4 vCPUs (AMD EPYC).", "r²SCAN+rVV10 single point (6 atoms, 768 k-points): 15 s on 4 vCPUs (AMD EPYC).", "Together these used 9.4 vCPU-minutes."]}}